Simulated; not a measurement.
{"formula": "Pr2CBr", "space_group": "P6_3/mmc", "property": "relaxed structure and formation energy", "method": {"name": "r²SCAN", "program": "our DFT code", "known_error": "On compounds of trivalent lanthanides with 4f in the core in our tests, it missed measured volumes by 1.5% and five formation enthalpies by 0.1 eV per atom on average. Its competing phases and elements may have used one too. Put on one zero, their energies agreed within 0.13 meV per atom in nine of ten, but about one magnetic run in fifty ended in another state."}, "notes": ["A learned potential took the relaxation's first steps, and DFT finished it. No distortion of lower symmetry was looked for, except any that an order of spins or orbitals brings, so the crystal may be unstable against one.", "The hull is built from a list of measured and predicted phases of these elements, in the same method. Most of those were relaxed by a learned potential and then loosely by DFT, which in a few left the potential's cell as it was.", "The states at the Fermi level are averaged over about 0.1 eV.", "The formation energy is relative to double hcp Pr, graphite and solid Br₂.", "Our list of phases has no other structure of this formula, so none was compared.", "Pr is calculated as trivalent, with its 4f electrons held in the core, so their moment and levels are left out. Its PAW file is pslibrary's, regenerated with an added f projector that was set by agreement with VASP.", "Holding 4f in the core leaves false steps in formation energy from one lanthanide to the next. The energy above the hull mostly cancels these steps. A frozen 4f shell overstates the lanthanides' contraction. In our r²SCAN tests against measured cells, insulators' volumes were typically 2% too large with Pr or Nd and 1 to 2% too small with Dy to Tm, against 0.5% too large with Y, La or Lu."], "values": {"formation_energy_eV_per_atom": -1.076, "energy_above_hull_meV_per_atom": 0, "band_gap_eV": 0.0, "states_at_fermi_level_per_eV_per_atom": 0.4, "unenhanced_sommerfeld_coefficient_mJ_per_K2_per_mol_of_atoms": 0.93, "density_g_per_cm3": 6.45, "volume_Å3_per_atom": 24.06, "magnetic_order_without_4f_moments": "none", "dimensions_of_bonding": 3, "is_polar": false, "nearest_neighbours_Å": {"Pr–C": 2.62, "Pr–Br": 3.25}, "neighbours": {"Pr": "3 C at 2.62 Å, 3 Br at 3.25 Å and 9 Pr (3 at 3.55 and 6 at 3.85 Å) [PrC₃Br₃ octahedron, angles 73 to 95°]", "C": "6 Pr at 2.62 Å", "Br": "6 Pr at 3.25 Å"}, "lowest_mixture_of_other_formulas": [{"formula": "Pr2C2Br", "space_group": "C2/c", "share_of_atoms": 0.5, "formation_energy_eV_per_atom": -0.953, "structure_is_from": "OQMD"}, {"formula": "Pr3CBr3", "space_group": "P2_1/m", "share_of_atoms": 0.35, "formation_energy_eV_per_atom": -1.513, "structure_is_from": "Alexandria"}, {"formula": "Pr", "share_of_atoms": 0.15}], "energy_above_that_mixture_meV_per_atom": -70}, "structure": {"cell": {"a": 3.849, "c": 15.007}, "sites": [["Pr", "4f", "1/3", "2/3", 0.5923], ["C", "2a", 0, 0, 0], ["Br", "2c", "1/3", "2/3", 0.25]], "relaxed_in": "r²SCAN", "before_relaxation": {"source": "a calculated one from the Materials Project", "space_group": "P6_3/mmc", "cell": {"a": 3.846, "c": 14.97}, "sites": [["Pr", "4f", "1/3", "2/3", 0.5926], ["C", "2a", 0, 0, 0], ["Br", "2c", "1/3", "2/3", 0.25]]}}, "notes_on_the_results": {"notes": ["The relaxed crystal is itself among the listed phases, one from the Materials Project, and the Materials Project or the COD lists a sample in its space group.", "Weak moments appear on a coarse mesh of k-points, but not on the finest."]}, "run_times": {"relaxation_and_ground_state": ["Our DFT code, r²SCAN single point, 8 runs (8 atoms): from 7 s (300 k-points, light settings) to 40 s (300 k-points, spin-polarised, light settings) on 4 vCPUs, summing to 2.4 min.", "Our DFT code, r²SCAN single point, 2 runs (16 atoms, 150 k-points, spin-polarised, light settings): 9 s each on 16 vCPUs (AMD EPYC).", "Our DFT code, r²SCAN relaxation (8 atoms, 300 k-points, spin-polarised, 5 steps): 13 s on 16 vCPUs (AMD EPYC).", "Our DFT code, r²SCAN single point with band energies (8 atoms, 300 k-points, bands at 123 k-points): 20 s on 4 vCPUs (AMD EPYC).", "Together these used 19 vCPU-minutes."]}}